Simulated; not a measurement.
{"formula": "Zr6PtSb2", "space_group": "P-62m", "property": "electron–phonon coupling and superconductivity", "method": {"name": "Harmonic phonons and their coupling to the electrons by linear response in r²SCAN, without spin–orbit coupling, and then the isotropic Eliashberg equations, with an assumed μ* of 0.13, the conventional value (arXiv:cond-mat/9604124), which we take at the phonons' root mean square energy", "program": "dft", "known_error": "In our tests on 39 superconductors it gave 0.3 to 5.5 times the measured transition temperature, and typically 1.3 times, on 20 its λ was typically 1.5 times the value inferred from experiment, and a few metals that hardly superconduct, or don't, got transitions of up to 12 K."}, "notes": ["The mesh of phonons stands for a supercell 11 Å wide. The electrons' smearing of 0.4 eV, with which the phonons were calculated, can hide a weak charge-density wave. For the sums over the Fermi surface, the phonons and their coupling were interpolated onto a much denser mesh.", "Spin–orbit coupling is left out, which may matter with Pt.", "Our own script gets the gap at 0 K, which is Δ and not 2Δ, from the isotropic transition by Mitrović's fit, the coherence length from that gap, and the penetration depth from λ and the plasma energy, as means over directions for a crystal without defects."], "caution": "Some of these results are doubtful; see the notes after them.", "structure": {"cell": {"a": 7.847, "c": 3.715}, "sites": [["Zr", "3f", 0.4059, 0, 0], ["Zr", "3g", 0.7498, 0, 0.5], ["Pt", "1a", 0, 0, 0], ["Sb", "2d", "1/3", "2/3", 0.5]], "relaxed_in": "r²SCAN", "starting_structure": "a calculated one from the Materials Project"}, "values": {"electron_phonon_coupling_lambda": 0.41, "lambda_by_the_element_that_moves": {"Zr": 0.25, "Pt": 0.08, "Sb": 0.08}, "three_lowest_branches_share_of_lambda_percent": 29, "most_strongly_coupled_share_of_the_zone_that_gives_half_of_lambda_percent": 40, "superconducting_temperature_K": 0.31, "superconducting_temperature_at_other_mu_star_K": {"0.10": 0.7, "0.16": 0.1}, "superconducting_temperature_anisotropic_K": 0.36, "superconducting_temperature_by_mcmillans_formula_K": 0.35, "superconducting_temperature_by_allen_and_dynes_formula_K": 0.36, "superconducting_gap_meV": 0.047, "london_penetration_depth_nm": 72, "coherence_length_nm": 1200, "sommerfeld_coefficient_with_phonon_enhancement_mJ_per_K2_per_mol_of_formula_units": 20, "states_of_both_spins_at_fermi_level_per_eV_per_atom": 0.67, "plasma_energy_eV": 3.2, "root_mean_square_fermi_speed_1e6_m_per_s": 0.36, "coupling_weighted_logarithmic_mean_phonon_energy_meV": 14, "coupling_weighted_root_mean_square_phonon_energy_meV": 16, "lambda_times_mean_square_phonon_energy_meV2": 110, "phonon_energy_below_which_half_of_lambda_lies_meV": 15, "highest_phonon_energy_meV": 28}, "ground_state": {"method": "r²SCAN", "program": "dft", "energy_above_hull_meV_per_atom": 0, "magnetic_order": "none"}, "notes_on_the_results": {"notes": ["The anisotropic transition temperature is from equations that let the gap vary over the Fermi surface, and follow the density of states away from the Fermi level. At a quarter of that temperature, the middle 90% of the states at the Fermi level have gaps of 0.033 to 0.066 meV, a spread of 64% of their mean. With a transition under 1 K, that spread is unsure, and isn't among the values.", "With an eighth of the points on the mesh for the Fermi surface, λ comes out 5% lower, and the transition within 0.1 K. The full mesh's density of states is within 3% of the converged one. The phonons' own mesh wasn't refined. At q = (0, 0, 0.5) and q = (0.5, 0, 0.5) in the reciprocal axes of the cell that is given, where a distortion would double the primitive cell, the phonons are merely interpolated, so an instability there could be missed."]}, "run_times": {"this_property": ["r²SCAN single point, 2 runs (9 atoms): 12 s (54 k-points) and 23 s (637 k-points) on 4 vCPUs (AMD EPYC).", "r²SCAN relaxation (9 atoms, 250 k-points, 3 steps): 20 s on 4 vCPUs (AMD EPYC).", "r²SCAN DFPT electron–phonon coupling with its ground state, Boltzmann resistivity and Eliashberg equations (9 atoms, 324 k-points, 12-point q-mesh, 6,144-point fine k- and q-mesh): 52 min on 60 vCPUs (Intel Xeon).", "Together these used 53 vCPU-hours."]}}